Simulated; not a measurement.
{"property": "how strain changes a point defect's energies", "host": "fluorite-type CoSi2", "formula": "CoSi2", "defect": "Ge on a site of Co", "symbol": "Ge_Co", "method": "Plane-wave PAW DFT, in a supercell of 96 sites with 6×6×6 k-points, Methfessel–Paxton smearing of 0.2 eV and the defect's own symmetry, at 0 K and without vibrations, dispersion or spin–orbit coupling. It started on that site and was rattled and relaxed, and no other site was searched. PBEsol relaxed the atoms to 0.005 eV/Å without strain, and to 0.01 at each strain of the series. r²SCAN and RPBE each moved the atoms again, without strain. Each method has its own lattice and elastic constants, and its cutoff's middle is 390 eV in PBEsol, 570 eV in r²SCAN and 390 eV in RPBE. Each relaxed cell was searched for lower electronic states of that symmetry. A strained one starts from the unstrained structure and magnetic order, so another form may come lower under strain. Dipoles come from the stress less the perfect supercell's, averaged over the defect's own symmetry.", "known_error": "On about 4×4×4 k-points the main method (PBEsol, or RPBE in Fe, Co and Ni) missed 63 measured volumes of solutes and vacancies in elemental metals by just over 25% of their mean size on average, with every clear sign right, which narrowly fails a mark that was set beforehand. It was worst in iron and for both vacancies that were checked, whose contractions came out about twice the measured ones. No compound was checked. The series' departures from straight lines depend on the k-mesh, and are unsure.", "definitions": "Strain and stress are positive in tension. The conventional cell's a lies along x and its b in the plane of x and y, and tensors are listed as xx, yy, zz, yz, xz and xy. The elastic dipole is minus the formation energy's slope in the strain, with the atoms' chemical potentials fixed. The relaxation volume is that energy's slope in the pressure, where 1 Å³ is 6.24 meV/GPa. It's the crystal's change of volume at a fixed number of sites. An atom's listed neighbours are only its nearest, and may leave out bonds that are over about a tenth longer. Under biaxial strain the crystal is a film on the named plane with a free face, and under uniaxial stress a bar along the named direction with free sides, both by linear elasticity.", "notes": [], "host_crystal": {"space_group": "Fm-3m", "a_b_c_Å": {"PBEsol": [5.312, 5.312, 5.312], "r²SCAN": [5.315, 5.315, 5.315], "RPBE": [5.391, 5.391, 5.391]}, "volume_per_atom_Å3": {"PBEsol": 12.49, "r²SCAN": 12.51, "RPBE": 13.05}, "bulk_modulus_GPa": {"PBEsol": 194, "r²SCAN": 197, "RPBE": 171}, "elastic_constants_in_PBEsol_GPa": {"C11": 263, "C12": 160, "C44": 96}}, "structure_in_PBEsol": {"point_group_within_0.04_Å": "m-3m", "in_words": "One Ge has 8 Si at 2.49 Å, and lies on a site of Co, which in the perfect crystal has 8 neighbours at a mean 2.30 Å.", "nearest_atoms_Å": ["Ge 0.00 0.00 0.00", "Si 1.44 1.44 1.44", "Si -1.44 -1.44 -1.44", "Si 1.44 1.44 -1.44", "Si 1.44 -1.44 1.44", "Si -1.44 1.44 -1.44", "Si 1.44 -1.44 -1.44", "Si -1.44 -1.44 1.44", "Si -1.44 1.44 1.44"]}, "Bader_charges_and_volumes_in_PBEsol": "Ge -0.83 e and 17.4 Å³; the perfect host's Co -1.17 e and 13.5 Å³; the perfect host's Si +0.58 e and 12.0 Å³", "elastic_dipole_eV": {"PBEsol": [13.0, 13.0, 13.0, 0.0, 0.0, 0.0], "r²SCAN": [13.0, 13.0, 13.0, 0.0, 0.0, 0.0], "RPBE": [12.2, 12.2, 12.2, 0.0, 0.0, 0.0]}, "relaxation_volume_Å3": {"PBEsol": 10.7, "r²SCAN": 10.5, "RPBE": 11.5}, "slopes_of_the_formation_energy": {"meV_per_%_of_biaxial_strain": {"(0 0 1)": {"PBEsol": -101, "r²SCAN": -103, "RPBE": -92}}, "meV_per_%_of_strain_under_uniaxial_stress": {"[1 0 0]": {"PBEsol": -31, "r²SCAN": -32, "RPBE": -28}}}, "agreement_of_the_methods": "Each of the defect's volumes and slopes has 3 methods. Of the 3 that aren't close to zero, they agree on every sign, and their range is a median 11% of the largest size.", "series_in_PBEsol": {"hydrostatic_pressure": {"volume_change_%": [-1.5, 0.0, 1.5], "pressure_GPa": [3.02, 0.0, -2.81], "defect": {"change_in_formation_energy_meV": [197, 0, -194], "mean_distance_from_Ge_to_its_8_nearest_Si_Å": [2.478, 2.493, 2.508]}}, "biaxial_strain_on_(0 0 1)": {"strain_%": [-2.0, -1.0, 0.0, 1.0, 2.0], "stress_GPa": [-4.57, -2.27, 0.0, 2.28, 4.63], "volume_change_per_unit_strain": 0.78, "defect": {"change_in_formation_energy_meV": [220, 104, 0, -101, -204], "mean_distance_from_Ge_to_its_8_nearest_Si_Å": [2.476, 2.484, 2.493, 2.502, 2.512]}}, "uniaxial_stress_along_[1 0 0]": {"strain_%": [-1.0, 0.0, 1.0], "stress_GPa": [-1.47, 0.0, 1.36], "volume_change_per_unit_strain": 0.24, "defect": {"change_in_formation_energy_meV": [31, 0, -31], "mean_distance_from_Ge_to_its_8_nearest_Si_Å": [2.49, 2.493, 2.496]}}}, "run_times": ["PBEsol relaxation, in the DFT code (96 atoms): 32 s on 16 vCPUs (Intel Xeon).", "PBEsol relaxation and search for lower states of the perfect supercell, in the DFT code (96 atoms): 55 s on 16 vCPUs (AMD EPYC).", "PBEsol relaxation and search for lower states, in the DFT code (96 atoms): 140 s on 16 vCPUs (AMD EPYC).", "PBEsol relaxations and searches for lower states under strain of the perfect supercell, in the DFT code, 3 runs (96 atoms): 101 to 382 s each on 16 vCPUs (AMD EPYC).", "PBEsol relaxations and searches for lower states under strain, in the DFT code, 3 runs (96 atoms): 191 to 484 s each on 16 vCPUs (AMD EPYC).", "r²SCAN relaxation and search for lower states of the perfect supercell, in the DFT code (96 atoms): 144 s on 16 vCPUs (AMD EPYC).", "r²SCAN relaxation and search for lower states, in the DFT code (96 atoms): 582 s on 16 vCPUs (Intel Xeon).", "RPBE relaxation and search for lower states of the perfect supercell, in the DFT code (96 atoms): 84 s on 16 vCPUs (AMD EPYC).", "RPBE relaxation and search for lower states, in the DFT code (96 atoms): 104 s on 16 vCPUs (AMD EPYC)."]}